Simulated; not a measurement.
{"formula": "CuCd(SeO3)2", "space_group": "P2_1/c", "property": "relaxed structure and ground state", "method": {"name": "vdW-DF3-opt2", "program": "VASP 6.6.1", "in_general": "The crystal is relaxed with density functional theory in VASP, a plane-wave PAW code, using vdW-DF3-opt2, a nonlocal van der Waals functional, with spin. DFT starts from a learned potential's guess (PET-MAD or PET-OMat) where that lies near the starting structure, and from the starting structure too where the guess goes far. A few collinear magnetic orders are tried wherever a moment survives, and the relaxation keeps the starting symmetry unless such an order lowers it. All this is at 0 K, for perfectly ordered crystals, without zero-point energy, spin–orbit coupling or a Hubbard U. VASP gives the energies, forces and stresses, and our own optimiser moves the atoms and the cell, with the stress corrected for the finite cutoff."}, "structure": {"cell": {"a": 7.568, "b": 10.421, "c": 7.192, "beta": 93.73}, "sites": [["Cu", "4e", 0.1853, 0.0849, 0.4812], ["Cd", "4e", 0.2366, 0.0548, 0.0214], ["Se", "4e", 0.0712, 0.7251, 0.7457], ["Se", "4e", 0.4435, 0.6084, 0.1933], ["O", "4e", 0.0459, 0.6232, 0.9327], ["O", "4e", 0.0502, 0.6153, 0.5643], ["O", "4e", 0.1418, 0.2078, 0.2747], ["O", "4e", 0.2831, 0.0117, 0.7176], ["O", "4e", 0.3689, 0.0112, 0.335], ["O", "4e", 0.4872, 0.6429, 0.424]], "relaxed_in": "vdW-DF3-opt2", "starting_structure": "a measured one from the Crystallography Open Database", "before_relaxation": {"space_group": "P2_1/c", "cell": {"a": 7.515, "b": 10.394, "c": 7.257, "beta": 94.4}, "sites": [["Cu", "4e", 0.1835, 0.0819, 0.4769], ["Cd", "4e", 0.2396, 0.0497, 0.0134], ["Se", "4e", 0.0676, 0.7201, 0.7462], ["Se", "4e", 0.4468, 0.6071, 0.1975], ["O", "4e", 0.0433, 0.6198, 0.9278], ["O", "4e", 0.0477, 0.6139, 0.5687], ["O", "4e", 0.139, 0.2109, 0.2787], ["O", "4e", 0.2882, 0.011, 0.7123], ["O", "4e", 0.3685, 0.0144, 0.3305], ["O", "4e", 0.4866, 0.6382, 0.424]]}}, "values": {"volume_Å3_per_atom": 14.15, "density_g_per_cm3": 5.04, "formation_energy_eV_per_atom": -0.936, "band_gap_eV": 0.85, "least_direct_gap_eV": 0.85, "magnetic_order": "antiferromagnetic", "net_spin_moment_μB_per_formula_unit": 0.0, "largest_atomic_spin_moment_μB": 0.59}, "measured": ["Measured at an unlisted temperature: a = 7.515 Å, b = 10.394 Å, c = 7.257 Å and β = 94.40° (Cao et al., Dalton Transactions, 2015; COD 7035127). The relaxed volume is 0.1% larger. In the measured cell, the relaxed fractional coordinates put every atom within 0.09 Å of its measured place."], "notes_on_the_results": {"notes": ["Relaxed CuCd(SeO₃)₂: space group P2_1/c, 40 atoms in the primitive cell, 14.15 Å³ per atom, 5.04 g/cm³", "Neighbours: Cu has 5 O (4 at 1.94 to 1.97 and 1 at 2.43 Å). Cd has 7 O (6 at 2.28 to 2.56 and 1 at 2.92 Å) [1 more O at 3.10 Å]. Se1 and Se2 have 3 O at 1.71 to 1.77 Å [SeO₃ trigonal pyramid]. O1 has 1 Se at 1.73 Å and 2 Cu at 1.94 and 2.43 Å. O2 has 1 Se at 1.73 Å and 2 Cd at 2.30 and 2.31 Å. O3 and O5 have 1 Se at 1.75 to 1.77 Å, 1 Cu at 1.95 to 1.97 Å (Se–O–Cu 115 to 116°) and 1 Cd at 2.45 to 2.56 Å. O4 has 1 Se at 1.76 Å, 1 Cu at 1.96 Å (Se–O–Cu 114°) and 1 Cd at 2.28 Å. O6 has 1 Se at 1.71 Å and 2 Cd at 2.29 and 2.92 Å. The shortest Cd–Se distance is 3.12 Å, Cu–Cu 3.34 Å, Cu–Cd 3.37 Å and Cd–Cd 3.75 Å.", "Formation energy: −0.936 eV per atom, from fcc Cu (space group Fm-3m), hcp Cd (space group P6_3/mmc), trigonal Se (space group P3_121) and O₂ molecules.", "Magnetism: undecided, since the lowest states are too close to rank with confidence. One has a net moment of 1.0 μB per formula unit, and the results here are for another, which is antiferromagnetic, with no net moment. Spins are opposed in all of the Cu–Cu pairs at 3.34 Å. The spins form alternating (100) layers, 2.8 to 4.8 Å apart. The moments within atomic spheres, whose radii are about 0.4 of each atom's shortest bond and so grow with it, are Cu ±0.59, O1 ±0.09, O3 ±0.09, O4 ±0.06, O5 ±0.08 μB.", "No state is clearly lower than this one, of those found from 13 collinear starts. On the structure relaxed from parallel spins, rougher runs with fewer k-points give the states these energies in meV per Cu, by the share of Cu–Cu pairs that are opposed: none at 3.34 Å, none at 4.98 Å and all at 5.07 Å, −2.4; none at 3.34 Å, half at 4.98 Å and all at 5.07 Å, −1.2; all at 3.34 Å, half at 4.98 Å and all at 5.07 Å, −0.9; this order (all at 3.34 Å, none at 4.98 Å and all at 5.07 Å), −0.6; parallel, 0. With the full k-points, and relaxed only where that promised a gain, this state lies 0.6 meV per Cu below parallel spins. Relaxing this order promised next to no gain, so its structure is the one to which the parallel start relaxed. The gap depends on the order: in vdW-DF3-opt2 and on the same k-points, the other state, with a net moment of 1.0 μB per formula unit, has a gap that is 0.09 eV narrower. The list leaves out further states, from +0.2 up.", "Band gap (vdW-DF3-opt2): 0.85 eV, direct, at the zone-boundary point k = (0.5, 0.5, 0). Here k is in the reciprocal axes of the conventional cell."]}, "run_times": {"this_calculation": ["The learned potential PET-MAD, first guess at the structure, which DFT may not use (40 atoms): 17 s on 4 vCPUs (AMD EPYC).", "VASP, vdW-DF3-opt2 single point, 22 runs: from 2.5 min (40 atoms, 24 k-points, light settings) to 37 min (80 atoms, 20 k-points, spin-polarised) on 32 vCPUs, summing to 5.4 h.", "The learned potential PET-OMat, finite-difference Hessian to precondition DFT's relaxation (40 atoms): 15 s on 4 vCPUs (Intel Xeon).", "VASP, vdW-DF3-opt2 relaxation (40 atoms, 24 k-points, spin-polarised, 5 steps): 41 min on 32 vCPUs (Intel Xeon).", "VASP, vdW-DF3-opt2 single point with band energies (40 atoms, 40 k-points, bands at 136 k-points, spin-polarised): 40 min on 32 vCPUs (Intel Xeon).", "Together these used 216 vCPU-hours."]}}